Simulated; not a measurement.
{"guest": "B", "face": "Rh(110)", "about": "B on the face and between the atoms under it. That bears on whether it gathers at the face of a growing film of Rh, or is buried in it.", "coverage": "1 B atom in the cell, or 1.6 on each nm²", "method": "Plane-wave PAW DFT in VASP 6.6.1, with its usual datasets at 450 eV. rev-vdW-DF2 made the structures, from the proposals of the learned potential PET-MAD. RPBE, BEEF-vdW and r²SCAN+rVV10 are single points on those, with all lengths scaled to each one's own lattice. The face is an ideal one, in a small cell with no other defect, and energies are electronic unless they say otherwise. The slab is Rh48, 9.3 Å thick with its lowest 12 atoms held, in a cell of 0.61 nm² by 22.9 Å. Its k-mesh is 3×3 for structures and 4×4 shifted for energies, which are extrapolated from a Gaussian smearing of 0.2 eV, and have a dipole correction. The slab's runs have no spin, and each state was tested for a magnet from one start in rev-vdW-DF2. Against rev-vdW-DF2's, lengths are +1.2% in RPBE, +1.2% in BEEF-vdW, -0.3% in r²SCAN+rVV10. A depth is measured from the surface that a ball of radius 4 Å traces as it rolls over the film's nuclei. An atom is on the face where that is negative, shallow down to 2.15 Å, and deep from there to 4.3 Å.", "search": "PET-MAD relaxed 119 starts of the atom, on the face and under it, and found 9 minima that leave the other atoms on their sites. DFT relaxed the lowest few of each zone. A zone's state is the lowest that ended there. Any structure in which whole planes of the film had slid was set aside, even if lower, since these values are for the unfaulted film. PET-MAD then tried 21 bands between near minima, and 48 pushes of the atom. A top is the highest saddle that DFT converged on the lowest route that was found between two states, and was followed down on both sides. A route may begin at any site on the face whose depth is less than −0.8 Å, since moves along the face are taken to be easier. A lower state or route may exist, and a hop this near the face needn't have the bulk's barrier. Last, as a test, each buried state with a film atom over 0.6 Å off its clean site was shaken at random, by about 0.08 Å an atom, and relaxed again. One such shake can miss an unstable state.", "known_errors": ["Our check against measurements, mostly quoted ones, had only lone atoms in pure metals, with no halogen and only two on a lattice site. It added the interstitials' zero-point energies. For the deepest H's energy against the enthalpy of solution in the bulk, in 14 cases (H), rev-vdW-DF2 was off by a mean 0.11 eV (24% of their mean size), and by 21% in the changes between them, which met our mark. The first figure is 42% in RPBE, 52% in BEEF-vdW and 23% in r²SCAN+rVV10. For the face's state against the deepest, beside the enthalpy of segregation, in 15 cases (C, S, Si and H), rev-vdW-DF2 was off by a mean 0.29 eV (23% of their mean size), and by 56% in the changes between them, which missed our mark. The first figure is 25% in RPBE, 25% in BEEF-vdW and 30% in r²SCAN+rVV10. Those on a lattice site were off by 0.70 eV (50%) and 0.75 eV (79%), against measurements that we had marked beforehand as weak.", "For the barriers against measured ones, most of which are of diffusion in the bulk and were set beside the inner hop's, in 15 cases (C, H, N and O), rev-vdW-DF2 was off by a mean 0.24 eV (18% of their mean size), and by 34% in the changes between them, which missed our mark. The first figure is 17% in RPBE, 19% in BEEF-vdW and 19% in r²SCAN+rVV10.", "In random samples, the differences between a case's states and tops moved by a mean 0.01 eV (1% of their mean size) and at most 0.10 eV, in 174 cases, with two more k-points each way in rev-vdW-DF2. Lone atoms' formation energies then moved by a mean 0.01 eV (1% of their mean size) and at most 0.14 eV, in 171 cases. The Bader charges' grid wasn't tested.", "Our DFT code, a second code with its own datasets, differed on the energies between states and tops by a mean 0.02 eV (1% of their mean size) and at most 0.14 eV, in 122 cases, and in r²SCAN+rVV10 by a mean 0.02 eV (1% of their mean size) and at most 0.15 eV, in 122 cases. It didn't repeat the formation energies.", "On lattice sites, a larger slab moved those differences in rev-vdW-DF2 by a mean 0.11 eV (13% of their mean size) and at most 0.53 eV, in 18 cases, and the formation energies by a mean 0.09 eV (5% of their mean size) and at most 0.59 eV, in 20 cases.", "Between the atoms, a larger slab moved those differences in rev-vdW-DF2 by a mean 0.08 eV (4% of their mean size) and at most 0.37 eV, in 9 cases, and the formation energies by a mean 0.05 eV (4% of their mean size) and at most 0.20 eV, in 9 cases.", "With three times the starts, on the same potential, 1 of 119 states and 1 of 15 tops were new or over 0.05 eV lower."], "states": {"on the face": {"formation_energy_eV": {"from": "BH3 less 3/2 H2, in the gas", "rev-vdW-DF2": -1.82, "RPBE": -1.55, "BEEF-vdW": -1.54, "r²SCAN+rVV10": -1.91, "range": "0.37 eV, 22% of their mean size", "signs": "agree"}, "in_rev-vdW-DF2": {"depth_Å": -0.76, "height_over_the_clean_face's_outermost_atoms_Å": 0.35, "nearest_neighbours_Å": {"Rh": [1.99, 1.99, 2.11, 2.11]}, "bader_charge_e": 0.31, "largest_move_of_a_film_atom_Å": 0.11, "strain_energy_of_the_film_without_its_guests_on_the_structures_mesh_eV": 0.22, "wavenumbers_cm-1": "295 427 652", "it_and_its_neighbours_Å": "B 0.00 0.00 0.35; Rh 1.86 0.66 0.09; Rh -1.86 -0.66 0.09; Rh -0.47 1.32 -1.24; Rh 0.47 -1.32 -1.24"}}, "shallow": {"formation_energy_eV": {"from": "BH3 less 3/2 H2, in the gas", "rev-vdW-DF2": -1.35, "RPBE": -1.17, "BEEF-vdW": -1.2, "r²SCAN+rVV10": -1.38, "range": "0.21 eV, 16% of their mean size", "signs": "agree"}, "energy_over_that_on_the_face_eV": {"rev-vdW-DF2": 0.46, "RPBE": 0.38, "BEEF-vdW": 0.34, "r²SCAN+rVV10": 0.53, "range": "0.19 eV, 44% of their mean size", "signs": "agree"}, "in_rev-vdW-DF2": {"depth_Å": 0.16, "height_over_the_clean_face's_outermost_atoms_Å": -0.5, "nearest_neighbours_Å": {"Rh": [1.96, 2.07, 2.16, 2.22, 2.24]}, "bader_charge_e": 0.36, "largest_move_of_a_film_atom_Å": 1.34, "strain_energy_of_the_film_without_its_guests_on_the_structures_mesh_eV": 1.55, "wavenumbers_cm-1": "265 346 670", "it_and_its_neighbours_Å": "B 0.00 0.00 -0.50; Rh 0.74 1.26 0.80; Rh -1.44 -1.32 -1.17; Rh -0.10 0.59 -2.58; Rh 0.83 -1.99 0.04; Rh 2.13 -0.05 -1.20"}}, "deep": {"formation_energy_eV": {"from": "BH3 less 3/2 H2, in the gas", "rev-vdW-DF2": -1.07, "RPBE": -1.0, "BEEF-vdW": -1.04, "r²SCAN+rVV10": -1.07, "range": "0.07 eV, 7% of their mean size", "signs": "agree"}, "energy_over_that_on_the_face_eV": {"rev-vdW-DF2": 0.75, "RPBE": 0.55, "BEEF-vdW": 0.5, "r²SCAN+rVV10": 0.83, "range": "0.33 eV, 50% of their mean size", "signs": "agree"}, "in_rev-vdW-DF2": {"depth_Å": 3.49, "height_over_the_clean_face's_outermost_atoms_Å": -3.86, "nearest_neighbours_Å": {"Rh": [2.02, 2.02, 2.03, 2.03, 2.03, 2.03]}, "bader_charge_e": 0.36, "largest_move_of_a_film_atom_Å": 0.18, "strain_energy_of_the_film_without_its_guests_on_the_structures_mesh_eV": 0.87, "wavenumbers_cm-1": "635 638 638", "it_and_its_neighbours_Å": "B 0.00 0.00 -3.86; Rh -1.91 -0.68 -3.90; Rh 1.91 0.68 -3.90; Rh -0.48 1.34 -5.30; Rh 0.48 -1.34 -5.30; Rh -0.48 1.35 -2.43; Rh 0.48 -1.35 -2.43"}}}, "barriers": {"rates": "By transition-state theory for one atom, at kT/h over the highest in free energy of the top and the two states, with no tunnelling or count of equivalent paths. Only that atom vibrates, harmonically and as in rev-vdW-DF2, with modes under 50 cm⁻¹ raised to that. At a top it has the two modes across its own motion.", "°C": [200, 300, 400], "from the face to the shallow state": {"route": "PET-MAD's route has 2 saddles, of which DFT tried the highest 2.", "inward": {"barrier_eV": {"rev-vdW-DF2": 0.65, "RPBE": 0.6, "BEEF-vdW": 0.57, "r²SCAN+rVV10": 0.69, "range": "0.12 eV, 19% of their mean size"}, "rev-vdW-DF2_zero_point_change_to_the_top_eV": -0.02, "rev-vdW-DF2_prefactor_at_300_°C_per_s": "6.4e+12", "log10_rate_constant_per_s": {"rev-vdW-DF2": [6.1, 7.3, 8.1], "RPBE": [6.6, 7.7, 8.5], "BEEF-vdW": [6.9, 8.0, 8.7], "r²SCAN+rVV10": [5.7, 6.9, 7.8], "range": [1.2, 1.1, 0.9]}}, "outward": {"barrier_eV": {"rev-vdW-DF2": 0.19, "RPBE": 0.22, "BEEF-vdW": 0.23, "r²SCAN+rVV10": 0.16, "range": "0.07 eV, 35% of their mean size"}, "rev-vdW-DF2_zero_point_change_to_the_top_eV": -0.01, "rev-vdW-DF2_prefactor_at_300_°C_per_s": "5.3e+12", "log10_rate_constant_per_s": {"rev-vdW-DF2": [10.8, 11.2, 11.4], "RPBE": [10.5, 10.9, 11.2], "BEEF-vdW": [10.4, 10.8, 11.1], "r²SCAN+rVV10": [11.2, 11.5, 11.7], "range": [0.8, 0.7, 0.6]}}, "top_in_rev-vdW-DF2": {"depth_Å": -0.31, "height_over_the_clean_face's_outermost_atoms_Å": -0.02, "nearest_neighbours_Å": {"Rh": [1.9, 2.01, 2.01]}, "bader_charge_e": 0.54, "largest_move_of_a_film_atom_Å": 0.92, "strain_energy_of_the_film_without_its_guests_on_the_structures_mesh_eV": 1.24, "wavenumbers_cm-1": "414 650", "it_and_its_neighbours_Å": "B 0.00 0.00 -0.02; Rh -1.70 -0.61 0.59; Rh 0.28 1.58 -1.23; Rh 1.21 -1.06 -1.23"}, "minima_on_its_two_sides_in_rev-vdW-DF2": {"outer": {"is": "on the face", "depth_Å": -0.75, "eV_against_the_top_on_the_structures_mesh": -0.62}, "inner": {"is": "shallow", "depth_Å": 0.23, "eV_against_the_top_on_the_structures_mesh": -0.14}}}, "from the shallow state to the deep state": {"route": "PET-MAD's route has 3 saddles, of which DFT tried the highest 1.", "inward": {"barrier_eV": {"rev-vdW-DF2": 2.11, "RPBE": 1.94, "BEEF-vdW": 1.93, "r²SCAN+rVV10": 2.19, "range": "0.26 eV, 13% of their mean size"}, "rev-vdW-DF2_zero_point_change_to_the_top_eV": 0.0, "rev-vdW-DF2_prefactor_at_300_°C_per_s": "4.6e+12", "log10_rate_constant_per_s": {"rev-vdW-DF2": [-9.8, -5.9, -3.1], "RPBE": [-8.0, -4.4, -1.9], "BEEF-vdW": [-7.9, -4.3, -1.8], "r²SCAN+rVV10": [-10.6, -6.6, -3.7], "range": [2.7, 2.3, 1.9]}}, "outward": {"barrier_eV": {"rev-vdW-DF2": 1.82, "RPBE": 1.76, "BEEF-vdW": 1.77, "r²SCAN+rVV10": 1.88, "range": "0.12 eV, 7% of their mean size"}, "rev-vdW-DF2_zero_point_change_to_the_top_eV": -0.04, "rev-vdW-DF2_prefactor_at_300_°C_per_s": "1.0e+13", "log10_rate_constant_per_s": {"rev-vdW-DF2": [-6.0, -2.7, -0.3], "RPBE": [-5.4, -2.2, 0.1], "BEEF-vdW": [-5.5, -2.2, 0.1], "r²SCAN+rVV10": [-6.7, -3.2, -0.8], "range": [1.3, 1.0, 0.9]}}, "top_in_rev-vdW-DF2": {"depth_Å": 3.18, "height_over_the_clean_face's_outermost_atoms_Å": -3.41, "nearest_neighbours_Å": {"Rh": [1.88, 1.93, 2.01, 2.19]}, "bader_charge_e": 0.61, "largest_move_of_a_film_atom_Å": 0.84, "strain_energy_of_the_film_without_its_guests_on_the_structures_mesh_eV": 2.4, "wavenumbers_cm-1": "437 860", "it_and_its_neighbours_Å": "B 0.00 0.00 -3.41; Rh 0.96 0.86 -2.04; Rh -1.03 -1.53 -3.96; Rh 0.43 0.54 -5.30; Rh -1.79 1.16 -3.90"}, "minima_on_its_two_sides_in_rev-vdW-DF2": {"outer": {"is": "shallow", "depth_Å": 1.91, "eV_against_the_top_on_the_structures_mesh": -2.09}, "inner": {"is": "deep", "depth_Å": 3.49, "eV_against_the_top_on_the_structures_mesh": -1.83}}}}, "notes_on_the_results": {"doubts": ["The shallow state has one of the film's atoms 1.3 Å off its site, so its energy includes that rearrangement."]}, "run_times": ["rev-vdW-DF2 single points on a crystal at several volumes in VASP (1 atoms): 361 s on 16 vCPUs (AMD EPYC).", "RPBE single points on a crystal at several volumes in VASP (1 atoms): 28 s on 16 vCPUs (Intel Xeon).", "BEEF-vdW single points on a crystal at several volumes in VASP (1 atoms): 242 s on 16 vCPUs (Intel Xeon).", "r²SCAN+rVV10 single points on a crystal at several volumes in VASP (1 atoms): 82 s on 16 vCPUs (AMD EPYC).", "a search with the learned potential PET-MAD, 6 runs (48 to 49 atoms): 3 to 1,092 s each on 16 vCPUs (AMD EPYC).", "rev-vdW-DF2 relaxation of a slab in VASP, with the learned potential PET-MAD choosing the steps, 11 runs (48 to 49 atoms): 707 to 2,388 s each on 16 vCPUs (AMD EPYC, Intel Xeon).", "rev-vdW-DF2 single point on a slab in VASP, with Bader's charges by critic2, 7 runs (48 to 49 atoms): 638 to 1,024 s each on 16 vCPUs (AMD EPYC, Intel Xeon).", "RPBE, BEEF-vdW and r²SCAN+rVV10 single points on a slab in VASP, 6 runs (48 to 49 atoms): 1,880 to 4,265 s each on 16 vCPUs (AMD EPYC, Intel Xeon).", "rev-vdW-DF2 test for spin in VASP (48 atoms): 7,636 s on 16 vCPUs (Intel Xeon).", "rev-vdW-DF2 test for spin, force constants of a guest, and single point without it in VASP, 6 runs (49 atoms): 3,645 to 7,732 s each on 16 vCPUs (AMD EPYC, Intel Xeon).", "rev-vdW-DF2 search for a saddle in VASP, with the learned potential PET-MAD choosing the steps, 3 runs (49 atoms): 1,803 to 2,783 s each on 16 vCPUs (AMD EPYC).", "rev-vdW-DF2 relaxations from a saddle's two sides in VASP, with the learned potential PET-MAD choosing the steps, 2 runs (49 atoms): 2,451 to 3,949 s each on 16 vCPUs (AMD EPYC, Intel Xeon).", "rev-vdW-DF2 band between two minima in VASP, with the learned potential PET-MAD choosing the steps (49 atoms): 9,240 s on 32 vCPUs (AMD EPYC).", "rev-vdW-DF2 relaxation of a molecule, and its single points in four functionals, in VASP, 2 runs (2 to 4 atoms): 132 to 462 s each on 16 vCPUs (AMD EPYC)."]}